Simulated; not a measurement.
{"formula": "Sr2MgCu3Sn4", "space_group": "P-4m2", "property": "relaxed structure and formation energy", "method": {"name": "r²SCAN", "program": "dft", "known_error": "On alloys and other crystals with few anions or none in our tests, it missed measured formation enthalpies by 0.05 eV per atom and volumes by 1.5% on average. Its competing phases and elements may have used any of our builds. Put on one zero, their energies agreed within 0.13 meV per atom in nine of ten, but about one magnetic run in fifty ended in another state."}, "notes": ["A learned potential took the relaxation's first steps, and DFT finished it. No distortion of lower symmetry was looked for, except any that an order of spins or orbitals brings, so the crystal may be unstable against one.", "The values with spin–orbit coupling rest on a further run, with no atom moved. All the others leave it out.", "The hull is built from a list of measured and predicted phases of these elements, in the same method. Most of those were relaxed by a learned potential and then loosely by DFT, which in a few left the potential's cell as it was.", "In our tests the cohesive energies of 22 transition metals missed by 0.4 eV per atom on average, and a compound carries its elements' errors in proportion.", "The states at the Fermi level are averaged over about 0.1 eV.", "A label such as Cu1 counts that element's sites, in the structure's order.", "The formation energy is relative to fcc Sr (ferromagnetic in r²SCAN, unlike the real metal; the moments lower that metal by about 8 meV per Sr atom), hcp Mg, fcc Cu and grey Sn.", "Our list of phases has no other structure of this formula, so none was compared.", "r²SCAN puts grey tin, the reference for Sn, about 0.1 eV per atom too far below white tin, the metal (against the real difference in Mehl et al., arXiv:2010.07168). So a metal's formation energy can be about 0.1 eV too high for each Sn atom, as our fit to measured intermetallics also finds, with a wide scatter. That changes its energy above the hull only where elemental Sn is a competing phase."], "values": {"formation_energy_eV_per_atom": -0.378, "energy_above_hull_meV_per_atom": 36, "cohesive_energy_eV_per_atom": 3.38, "band_gap_eV": 0.0, "states_at_fermi_level_per_eV_per_atom": 0.37, "unenhanced_sommerfeld_coefficient_mJ_per_K2_per_mol_of_atoms": 0.88, "density_g_per_cm3": 6.16, "volume_Å3_per_atom": 23.3, "magnetic_order": "none", "formation_energy_with_spin_orbit_eV_per_atom": -0.378, "band_gap_with_spin_orbit_eV": 0.0, "states_at_fermi_level_with_spin_orbit_per_eV_per_atom": 0.37, "dimensions_of_bonding": 3, "is_polar": false, "nearest_neighbours_Å": {"Cu–Sn": 2.59, "Mg–Sn": 2.79, "Sr–Sn": 3.44}, "neighbours": {"Sr": "8 Sn (4 at 3.44 and 4 at 3.60 Å), 6 Cu (4 at 3.46 and 2 at 3.68 Å) and 2 Mg at 3.68 Å", "Mg": "4 Sn at 2.79 Å, 4 Cu at 3.20 Å and 4 Sr at 3.68 Å", "Cu1": "4 Sn at 2.79 Å, 4 Mg at 3.20 Å and 4 Sr at 3.68 Å", "Cu2": "5 Sn (1 at 2.59 and 4 at 2.70 Å) and 4 Sr at 3.46 Å", "Sn1 and Sn2": "4 Cu at 2.70 Å, 4 Sn at 3.20 Å and 4 Sr at 3.60 Å [distorted cuboctahedron]", "Sn3": "3 Cu (1 at 2.59 and 2 at 2.79 Å), 2 Mg at 2.79 Å and 4 Sr at 3.44 Å"}, "lowest_mixture_of_other_formulas": [{"formula": "SrCuSn2", "space_group": "Cmcm", "share_of_atoms": 0.6, "formation_energy_eV_per_atom": -0.466, "structure_is_from": "the Materials Project"}, {"formula": "MgCu4Sn", "space_group": "F-43m", "share_of_atoms": 0.225, "formation_energy_eV_per_atom": -0.118, "structure_is_from": "the Materials Project"}, {"formula": "Sr3Mg4Sn4", "space_group": "Immm", "share_of_atoms": 0.138, "formation_energy_eV_per_atom": -0.601, "structure_is_from": "Alexandria"}, {"formula": "SrMgSn", "space_group": "Pnma", "share_of_atoms": 0.037, "formation_energy_eV_per_atom": -0.667, "structure_is_from": "the Materials Project"}], "energy_above_that_mixture_meV_per_atom": 36}, "structure": {"cell": {"a": 4.523, "c": 11.391}, "sites": [["Sr", "2g", 0, 0.5, 0.2546], ["Mg", "1a", 0, 0, 0], ["Cu", "1b", 0.5, 0.5, 0], ["Cu", "2g", 0, 0.5, 0.6296], ["Sn", "1c", 0.5, 0.5, 0.5], ["Sn", "1d", 0, 0, 0.5], ["Sn", "2g", 0, 0.5, 0.8571]], "relaxed_in": "r²SCAN", "before_relaxation": {"source": "a calculated one from the Alexandria database", "space_group": "P-4m2", "cell": {"a": 4.564, "c": 11.459}, "sites": [["Sr", "2g", 0, 0.5, 0.2537], ["Mg", "1a", 0, 0, 0], ["Cu", "1b", 0.5, 0.5, 0], ["Cu", "2g", 0, 0.5, 0.6297], ["Sn", "1c", 0.5, 0.5, 0.5], ["Sn", "1d", 0, 0, 0.5], ["Sn", "2g", 0, 0.5, 0.8572]]}}, "notes_on_the_results": {"notes": ["No lower state came from starting with parallel spins."]}, "run_times": {"relaxation_and_ground_state": ["The learned potential PET-MAD, first guess at the structure, which DFT may not use (10 atoms): 11 s on 4 vCPUs (Intel Xeon).", "r²SCAN single point, 5 runs (10 atoms): from 9 s (128 k-points, light settings) to 26 s (128 k-points, spin-polarised, light settings) on 4 vCPUs (AMD EPYC), summing to 1.7 min.", "r²SCAN relaxation, 2 runs (10 atoms, 4 steps): 11 s (192 k-points) and 17 s (384 k-points) on 16 vCPUs (AMD EPYC).", "r²SCAN single point with band energies (10 atoms, 196 k-points, bands at 111 k-points): 15 s on 16 vCPUs (AMD EPYC).", "r²SCAN single point with density of states (10 atoms, 147 k-points, 1,176-point k-mesh for the density of states): 14 s on 16 vCPUs (AMD EPYC).", "r²SCAN+SOC single point with density of states (10 atoms, 147 k-points, 1,176-point k-mesh for the density of states): 50 s on 16 vCPUs (AMD EPYC).", "Together these used 36 vCPU-minutes."]}}